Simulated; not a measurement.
{"formula": "ZrCoP", "space_group": "Pnma", "property": "surface energy and work function", "of": {"face": "(1 0 0)", "termination": "P, with Co at 0.55 Å beneath it as cut"}, "method": {"name": "r²SCAN on a slab", "program": "dft", "known_error": "In our r²SCAN tests, work functions were 0.2 eV too low on average and up to 0.7 (37 faces of 16 crystals), and five elements' mean surface energies within 21% of measurement; compounds' are untested."}, "notes": ["The slab has no spin, so any moment that Co would take up at the face is left out.", "The surface stress is rough: in our test on one face of a metal, it went from 0.8 to 1.9 N/m with the mesh and the thickness.", "The cut breaks 22.9 Zr–Co (2.97 to 2.99 Å), 22.9 Zr–P (2.66 Å), 7.6 Co–P (2.49 Å) and 7.6 Zr–Zr (3.29 Å) bonds per nm², for the two new faces together.", "The slab is bare and stoichiometric. A learned potential (PET-OMat) chose its cut and starting positions, from which r²SCAN relaxed it. A reconstruction may have been missed, and no other thickness was tried."], "values": {"surface_energy_J_per_m2": 2.39, "work_function_eV": 4.56, "tensile_surface_stress_averaged_over_directions_N_per_m": 1.0, "outer_atoms_move_out_from_slab_middle_A": {"P": -0.16}}, "structure": {"cell": {"a": 6.317, "b": 3.685, "c": 7.109}, "sites": [["Zr", "4c", 0.0174, 0.25, 0.1843], ["Co", "4c", 0.137, 0.25, 0.5605], ["P", "4c", 0.276, 0.25, 0.8889]], "relaxed_in": "r²SCAN", "starting_structure": "a calculated one from the Materials Project", "slab": {"atoms": 24, "thickness_A": 12.6, "surface_cell": {"a": 3.68, "b": 7.11, "gamma": 90.0}}}, "ground_state": {"method": "r²SCAN", "program": "dft", "energy_above_hull_meV_per_atom": 0, "magnetic_order": "none"}, "notes_on_the_results": {"notes": ["Another cut of this face gives 2.69 J/m²."]}, "run_times": {"this_property": ["The learned potential PET-OMat, first guess at the structure, which DFT may not use (12 atoms): 10 s on 4 vCPUs (AMD EPYC).", "The learned potential PET-OMat, screening and relaxations of candidate slabs, 3 runs (at most 112 atoms): from 34 s (1 face) to 3.2 min (13 faces) on 16 vCPUs, summing to 4.6 min.", "r²SCAN relaxation in a fixed cell, 4 runs (cell with vacuum): from 20 s (24 atoms, 60 k-points, 6 steps) to 2.0 min (60 atoms, 24 k-points, 5 steps) on 16 vCPUs (AMD EPYC), summing to 4.0 min.", "r²SCAN single point, 7 runs: from 18 s (12 atoms, 1,320 k-points) to 83 s (60 atoms, 48 k-points, cell with vacuum) on 16 vCPUs (AMD EPYC), summing to 4.6 min.", "Together these used 3.5 vCPU-hours.", "These runs were for 4 cuts of its faces together."]}}